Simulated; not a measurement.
{"formula": "HfZrCuGe4", "space_group": "Cmcm", "property": "orbital make-up of the electronic states", "method": {"name": "r²SCAN, with Löwdin's projections of the states", "program": "our DFT code", "known_error": "In our tests on 61 crystals, our DFT code and VASP agreed within 0.05 eV on a centre and 1 point on a share nine times in ten, but another choice of orbitals often changes a share by 10 to 60% of itself, and typically moves a centre by 0.1 eV, or by 0.3 for an early metal's d and 0.7 for a metal's p."}, "notes": ["Our DFT code projects the states on free atoms' orbitals, made orthogonal by Löwdin's method, and our own script averages over energy, so counts and shares are approximate.", "A shell's centre is the mean energy of the middle 80% of its filled states, over all its element's atoms, and its marks are the means around their 10% and 90% points. Its count includes its share of the bonds, so a formally empty shell has one too.", "Energies are from the Fermi level, and states are counted down to −12 eV, or −17 for Hf 5d, Zr 4d, Ge 4s and Ge 4p. A shell may have gaps between its marks, so its centre is a mean and needn't be a level. Weight in a distant band can pull a mark far out, and the centre too.", "Densities of states are of both spins, and are converged to about 5%, except beside narrow peaks and in dips. Those at the Fermi level are averaged over about 0.1 eV, so beside a steep edge they take in its tail.", "The rest of the states lies in shells that aren't named, such as most elements' outer s, or in no orbital, as between the atoms. Most metals' empty p shells aren't projected on, so their neighbours' counts and shares take in part of that weight.", "These states are calculated without spin–orbit coupling, which would split Hf 5d."], "values": {"filled_shells": {"Hf 5d": {"electrons_per_atom": 3.2, "centre_eV": -2.99, "lower_mark_eV": -8.4, "upper_mark_eV": -0.8}, "Zr 4d": {"electrons_per_atom": 3.2, "centre_eV": -2.31, "lower_mark_eV": -7.1, "upper_mark_eV": -0.4}, "Cu 3d": {"electrons_per_atom": 9.7, "centre_eV": -3.35, "lower_mark_eV": -4.5, "upper_mark_eV": -2.0}, "Ge 4s": {"electrons_per_atom": 1.4, "centre_eV": -8.87, "lower_mark_eV": -11.6, "upper_mark_eV": -3.9}, "Ge 4p": {"electrons_per_atom": 2.8, "centre_eV": -3.47, "lower_mark_eV": -8.0, "upper_mark_eV": -1.0}}, "states_at_the_fermi_level_per_eV_per_atom": 0.26, "mean_states_per_eV_per_atom_in_ranges_from_the_fermi_level": {"−1.5 to 0 eV": 0.45, "−0.3 to 0 eV": 0.34, "0 to 0.3 eV": 0.19, "0 to 1.5 eV": 0.28}, "shares_at_the_fermi_level_percent": {"Ge 4p": 36, "Zr 4d": 32, "Hf 5d": 18, "Cu 3d": 6, "Ge 4s": 3, "the rest": 5}, "states_at_the_fermi_level_per_eV_per_atom_of_its_element": {"Hf 5d": 0.33, "Zr 4d": 0.59, "Cu 3d": 0.11, "Ge 4s": 0.016, "Ge 4p": 0.17}}, "structure": {"cell": {"a": 3.785, "b": 33.443, "c": 3.765}, "sites": [["Hf", "4c", 0, 0.0474, 0.25], ["Zr", "4c", 0, 0.3228, 0.25], ["Cu", "4c", 0, 0.7499, 0.25], ["Ge", "4c", 0, 0.2031, 0.25], ["Ge", "4c", 0, 0.4731, 0.25], ["Ge", "4c", 0, 0.6123, 0.25], ["Ge", "4c", 0, 0.8874, 0.25]], "relaxed_in": "r²SCAN", "starting_structure": "a calculated one, made by putting other elements into a structure from the Materials Project or the Crystallography Open Database and relaxing it with the learned potential PET-OMat"}, "ground_state": {"method": "r²SCAN", "program": "our DFT code", "energy_above_hull_meV_per_atom": 2, "magnetic_order": "none"}, "notes_on_the_results": {"notes": ["Within 1.5 eV of the Fermi level the density of states, per eV and atom and averaged over about 0.1 eV, is highest (0.66) at the lower end of that range. Within 1.5 eV of the Fermi level it is lowest (0.18) at +0.25 eV."]}, "run_times": {"this_property": ["Our DFT code, r²SCAN single point with density of states (14 atoms, 10×10×10 k-mesh, 5,508-point k-mesh for the density of states): 2.8 min on 16 vCPUs (AMD EPYC)."]}}